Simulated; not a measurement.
{"formula": "YAl2Ge2", "space_group": "P-3m1", "property": "surface energy and work function", "of": {"face": "(0 0 0 1)", "termination": "Al, with Ge at 0.64 Å beneath it as cut"}, "method": {"name": "r²SCAN on a slab", "program": "dft", "known_error": "In our r²SCAN tests, work functions were 0.2 eV too low on average and up to 0.7 (37 faces of 16 crystals), and five elements' mean surface energies within 21% of measurement; compounds' are untested."}, "notes": ["The surface stress is rough: in our test on one face of a metal, it went from 0.8 to 1.9 N/m with the mesh and the thickness.", "The cut breaks 12.9 Al–Ge (2.55 Å) bonds per nm², besides 19.3 Al–Al (3.10 Å) contacts, for the two new faces together.", "The slab is bare and stoichiometric. A learned potential (PET-OMat) chose its cut and starting positions, from which r²SCAN relaxed it. A reconstruction may have been missed, and no other thickness was tried."], "values": {"surface_energy_J_per_m2": 0.81, "work_function_eV": 4.13, "tensile_surface_stress_averaged_over_directions_N_per_m": 2.1, "outer_atoms_move_out_from_slab_middle_A": {"Al": -0.11}}, "structure": {"cell": {"a": 4.238, "c": 6.656}, "sites": [["Y", "1a", 0, 0, 0], ["Al", "2d", "1/3", "2/3", 0.3566], ["Ge", "2d", "1/3", "2/3", 0.7398]], "relaxed_in": "r²SCAN", "starting_structure": "a measured one from the Crystallography Open Database", "slab": {"atoms": 10, "thickness_A": 13.3, "surface_cell": {"a": 4.24, "b": 4.24, "gamma": 120.0}}}, "ground_state": {"method": "r²SCAN", "program": "dft", "energy_above_hull_meV_per_atom": 0, "magnetic_order": "none"}, "run_times": {"this_property": ["The learned potential PET-OMat, first guess at the structure, which DFT may not use (5 atoms): 12 s on 4 vCPUs (AMD EPYC).", "The learned potential PET-OMat, screening and relaxations of candidate slabs, 3 runs (at most 112 atoms): from 27 s (1 face) to 2.9 min (12 faces) on 16 vCPUs (AMD EPYC), summing to 4.1 min.", "r²SCAN relaxation in a fixed cell (30 atoms, 36 k-points, cell with vacuum, 5 steps): 24 s on 16 vCPUs (AMD EPYC).", "r²SCAN relaxation in a fixed cell (10 atoms, 81 k-points, cell with vacuum, 5 steps): 9 s on 4 vCPUs (Intel Xeon 6975P-C).", "r²SCAN single point (30 atoms, 78 k-points, cell with vacuum): 25 s on 16 vCPUs (AMD EPYC).", "r²SCAN single point, 3 runs: from 8 s (10 atoms, 169 k-points, cell with vacuum) to 45 s (5 atoms, 2,106 k-points) on 4 vCPUs (Intel Xeon 6975P-C), summing to 62 s.", "r²SCAN relaxation in a fixed cell, 2 runs (cell with vacuum): 30 s (40 atoms, 25 k-points, 5 steps) and 34 s (20 atoms, 54 k-points, 7 steps) on 16 vCPUs (AMD EPYC).", "r²SCAN single point, 3 runs: from 21 s (20 atoms, 117 k-points, cell with vacuum) to 35 s (40 atoms, 49 k-points, cell with vacuum) on 16 vCPUs (AMD EPYC), summing to 79 s.", "r²SCAN single point (5 atoms, 2,106 k-points): 48 s on 4 vCPUs (AMD EPYC).", "Together these used 2.1 vCPU-hours.", "These runs were for 4 cuts of its faces together."]}}